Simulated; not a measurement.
{"formula": "FePdCl6", "space_group": "C2/c", "property": "relaxed structure and formation energy", "method": {"name": "r²SCAN+U+rVV10 (U = 2.5 eV on Fe)", "program": "dft", "known_error": "On oxides and halides with a U in our tests, it missed measured formation enthalpies by 0.03 eV per atom and volumes by 2% on average. Its competing phases and elements may have used any of our builds. Put on one zero, their energies agreed within 0.13 meV per atom in nine of ten, but about one magnetic run in fifty ended in another state."}, "notes": ["The hull is built from a list of measured and predicted phases of these elements, in the same method. Most of those were relaxed by a learned potential and then loosely by DFT, which in a few left the potential's cell as it was.", "The energies of the metals with a U, and of O₂, F₂ and Cl₂, each have a shift that is fitted to measured formation enthalpies.", "A label such as Cl1 counts that element's sites, in the structure's order.", "Through its 6 Cl, Fe shares edges with 3 Pd. Through its 6 Cl, Pd shares edges with 3 Fe.", "The formation energy is relative to Fe's fitted energy, fcc Pd (ferromagnetic in r²SCAN+rVV10, unlike the real metal; the moments lower that metal by about 10 meV per Pd atom) and Cl₂'s fitted energy.", "Our list of phases has no other structure of this formula, so none was compared.", "Its gap is called direct or indirect in the zone of the magnetic cell, which is twice as large as the crystal's primitive cell and folds its bands.", "r²SCAN+U+rVV10 can choose the wrong magnetic order, or give one to a crystal that really has none."], "caution": "Some of these results are doubtful; see the notes after them.", "structure": {"cell": {"a": 6.169, "b": 10.374, "c": 11.494, "beta": 92.26}, "sites": [["Fe", "4e", 0, 0.0086, 0.25], ["Pd", "4e", 0, 0.6688, 0.25], ["Cl", "8f", 0.149, 0.1672, 0.8667], ["Cl", "8f", 0.1768, 0.4892, 0.8648], ["Cl", "8f", 0.1669, 0.1569, 0.376]], "relaxed_in": "r²SCAN+U+rVV10 (U = 2.5 eV on Fe)", "before_relaxation": {"source": "a calculated one from the Open Quantum Materials Database", "space_group": "C2/c", "cell": {"a": 6.305, "b": 10.525, "c": 11.802, "beta": 91.52}, "sites": [["Fe", "4e", 0, 0.0102, 0.25], ["Pd", "4e", 0, 0.6678, 0.25], ["Cl", "8f", 0.1361, 0.1678, 0.8645], ["Cl", "8f", 0.1713, 0.4887, 0.8641], ["Cl", "8f", 0.1748, 0.1512, 0.3666]]}}, "values": {"formation_energy_eV_per_atom": -0.805, "energy_above_hull_meV_per_atom": 10, "band_gap_eV": 0.81, "gap_is_direct": true, "least_direct_gap_eV": 0.81, "density_g_per_cm3": 3.39, "volume_Å3_per_atom": 22.97, "magnetic_order": "antiferromagnetic", "kind_of_order_is_decided_in_this_method": true, "net_moment_μB_per_formula_unit": 0.0, "dimensions_of_bonding": 2, "is_polar": false, "nearest_neighbours_Å": {"Fe–Cl": 2.32, "Pd–Cl": 2.33}, "neighbours": {"Fe": "6 Cl (2 at 2.32, 2 at 2.42 and 2 at 2.43 Å) [FeCl₆ octahedron, angles 82 to 97°]", "Pd": "6 Cl (2 at 2.33, 2 at 2.35 and 2 at 2.56 Å) [PdCl₆ octahedron, angles 85 to 93°]", "Cl1": "1 Pd at 2.33 Å and 1 Fe at 2.42 Å (Pd–Cl–Fe 96°)", "Cl2": "1 Pd at 2.35 Å and 1 Fe at 2.43 Å (Pd–Cl–Fe 94°)", "Cl3": "1 Fe at 2.32 Å and 1 Pd at 2.56 Å (Fe–Cl–Pd 91°)"}, "shortest_distances_of_other_pairs_Å": {"Fe–Pd": 3.5}, "lowest_mixture_of_other_formulas": [{"formula": "FeCl3", "space_group": "R-3", "share_of_atoms": 0.5, "formation_energy_eV_per_atom": -1.054, "structure_is_from": "the Materials Project"}, {"formula": "PdCl3", "space_group": "C2/c", "share_of_atoms": 0.5, "formation_energy_eV_per_atom": -0.577, "structure_is_by_analogy": true}], "energy_above_that_mixture_meV_per_atom": 10}, "notes_on_the_results": {"notes": ["DFT reaches this structure both by itself and after a learned potential has taken the relaxation's first steps. No distortion of lower symmetry was looked for, except any that an order of spins or orbitals brings, so the crystal may be unstable against one.", "The strongest bonds, judged by their lengths, form layers, and the shortest contact between those is Cl–Cl at 3.55 Å.", "The relaxed crystal is itself among the listed phases, one from OQMD.", "Occupations of the d shells' natural orbitals, out of 1 for each spin, with U = 2.5 eV on Fe: Fe, majority 1.00 × 5 and minority 0.33, 0.32, 0.11, 0.07 × 2.", "The crystal has moments on Pd, which has no U, and in our tests on such compounds the gap in r²SCAN+U+rVV10 was typically a third of HSE06's."]}, "run_times": {"relaxation_and_ground_state": ["The learned potential PET-OMat, first guess at the structure, which DFT may not use (16 atoms): 16 s on 4 vCPUs (AMD EPYC).", "r²SCAN+U+rVV10 single point, 6 runs (16 atoms): from 28 s to 65 s (both of those: 24 k-points, spin-polarised) on 4 vCPUs (Intel Xeon), summing to 3.9 min.", "r²SCAN+U+rVV10 single point, 22 runs (spin-polarised): from 6 s (16 atoms, 32 k-points, light settings) to 31 s (16 atoms, 128 k-points) on 16 vCPUs, summing to 6.6 min.", "r²SCAN+U+rVV10 search for the lowest filling of the orbitals (16 atoms, 9 k-points, spin-polarised, light settings): 2.4 min on 4 vCPUs (Intel Xeon).", "r²SCAN+U+rVV10 single point, 2 runs (16 atoms, 24 k-points, spin-polarised): 89 s to 2.4 min each on 4 vCPUs (Intel Xeon).", "r²SCAN+U+rVV10 relaxation, 5 runs (spin-polarised): from 25 s (16 atoms, 24 k-points, 7 steps) to 74 s (32 atoms, 54 k-points, 6 steps) on 16 vCPUs (Intel Xeon), summing to 3.6 min.", "r²SCAN+U+rVV10 single point with band energies, 2 runs (32 atoms, 54 k-points, spin-polarised): 62 s (bands at 16 k-points) and 2.5 min (bands at 90 k-points) on 16 vCPUs (Intel Xeon).", "Together these used 4.4 vCPU-hours."]}}